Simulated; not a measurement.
{"formula": "TiTeSe4", "space_group": "C2/m", "property": "band gap under pressure", "method": {"name": "r²SCAN+rVV10, from cells of slightly less and more volume with the shape and atoms relaxed, at 0 K", "program": "dft", "known_error": "In our tests of r²SCAN on nine mostly stiff crystals without moments, the gap's dE/d ln V was on average 1.0 eV from the measured one and its dE/dP 7 meV per GPa, though a soft crystal's error per GPa can be many times that."}, "notes": ["Its molecules, chains or layers are only weakly bound to one another, so the modulus, and any slope per GPa, is rough."], "caution": "Some of these results are doubtful; see the notes after them.", "values": {"gap_slope_with_pressure_meV_per_GPa": -104, "gap_slope_with_log_volume_eV": 2.7, "least_direct_gap_slope_with_log_volume_eV": 2.59, "hydrostatic_bulk_modulus_GPa": 26.0}, "structure": {"cell": {"a": 13.741, "b": 3.735, "c": 6.673, "beta": 118.04}, "sites": [["Ti", "2a", 0, 0, 0], ["Te", "2d", 0, 0.5, 0.5], ["Se", "4i", 0.1296, 0, 0.8192], ["Se", "4i", 0.3775, 0, 0.7283]], "relaxed_in": "r²SCAN+rVV10", "starting_structure": "a calculated one from the Alexandria database"}, "ground_state": {"method": "r²SCAN+rVV10", "program": "dft", "energy_above_hull_meV_per_atom": 28, "band_gap_eV": 0.08, "band_gap_with_spin_orbit_eV": 0.0, "magnetic_order": "none"}, "notes_on_the_results": {"notes": ["With 1% less and more volume (steps of 0.01 in ln V), and the shape and atoms relaxed, the pressure changes by +0.28 and −0.24 GPa, which is a bulk modulus of 26.0 GPa. Each 1% of volume changes a by 0.63%, b by 0.14% and c by 0.10%, and the angles too.", "The r²SCAN+rVV10 gap changes by −27 meV when squeezed and by +27 meV when stretched, so dE/d ln V is 2.70 eV and dE/dP is −103.6 meV per GPa.", "The least direct gap changes by −26 meV when squeezed and by +26 meV when stretched, so its dE/d ln V is 2.59 eV and its dE/dP is −99.5 meV per GPa.", "Spin–orbit coupling closes the gap in r²SCAN+rVV10, so these values, which leave it out, may be far off.", "The remaining notes are on the crystal's structure and ground state.", "In r²SCAN+rVV10, a gap as narrow as this crystal's is often half the real one, or less.", "Spin–orbit coupling takes the ground state's density of states at the Fermi level from 0.00 to 0.05 per eV per atom."]}, "run_times": {"this_property": ["r²SCAN+rVV10 relaxation in a fixed cell, 9 runs (6 atoms, 240 k-points): from 8 s to 24 s (both of those: 4 steps) on 16 vCPUs, summing to 2.1 min.", "r²SCAN+rVV10 single point with band energies, 3 runs (6 atoms, 144 k-points, bands at 214 k-points): 8 to 14 s each on 16 vCPUs (Intel Xeon), summing to 31 s.", "Together these used 43 vCPU-minutes."]}}